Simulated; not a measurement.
{"step": "Al(CH3CH(CH2)CH3)2(Me-amd)* → Al(CH3CH(CH2)CH3)2* + Me-amd*", "abbreviations": {"CH3CH(CH2)CH3": "isobutyl, C4H9", "Me-amd": "N,N'-dimethylacetamidinate, C4H9N2"}, "face": "NiAl(110)", "about": "Part of a network of reactions for the thermal atomic layer deposition of NiAl on itself. The slab was cut from the crystal at rev-vdW-DF2's lattice (a = 2.881 Å), and is 6.2 Å thick, with its lowest 50% of atoms held and Al and Ni outermost. In rev-vdW-DF2 it had the lowest surface energy of 8 endings of 5 low-index faces that aren't polar, each in its smallest cell, at chemical potentials midway between those of the film's equilibria with its two neighbouring solids. In rev-vdW-DF2's tests of this slab with Cl, CO and an adatom, a finer k-mesh than the energies' moved an energy of adsorption by up to 0.02 eV (1.2%), a wider cell (where the site was the same) by 0.01 eV (1.1%), and more held layers by 0.04 eV (2.9%), where the percentages are of those energies' mean size.", "method": "Plane-wave PAW DFT in our DFT code. rev-vdW-DF2 made the structures and vibrations, from starts that learned potentials proposed, and r²SCAN+rVV10, optB88-vdW and RPBE are single points on those structures. optB88-vdW is close kin to rev-vdW-DF2, so their agreement shows little, and RPBE has no dispersion, so it binds large fragments too weakly. A star marks what is adsorbed. Each fragment is alone in its cell on a clean face, where a film that grows is crowded and rough. Energies are electronic, with no zero-point energy unless they say so. The slab is Al56Ni56, with its lowest 56 atoms held, in a cell of 1.64 nm² by 25 Å, with a dipole correction. Its k-mesh is 2×2 shifted for structures and 3×3 for energies, which are extrapolated from a Gaussian smearing of 0.2 eV. Each energy had a search for lower electronic states. rev-vdW-DF2's also tested for a magnet, and the other methods have spin only where it found one. Wavenumbers are with the slab held still, so by the reduced mass the stretch of a bond to one of its atoms is too low, by up to about half where that atom is much the lighter. Reactants and products are each at their lowest found, and apart, from runs that aren't among those timed here. Free molecules and solids were relaxed in rev-vdW-DF2 too, in cells and meshes of their own, and each method has one cutoff for them and the slab. Atoms count as bonded within 1.22 times the sum of their covalent radii plus 0.1 Å, and hollows of different stacking aren't told apart.", "search": "The learned potential PET-MAD began 32 scans, and refined the lowest, which it also tried at 24 other places. Another learned potential climbed from 32 copies of the lowest tops. DFT tried 3 of the lowest paths, and a lower one may exist. Moves between sites and conformers are taken to be faster than the step. One calculator jumped between all these structures, which is the likely cause of any warning on its trajectory's energy.", "known_errors": ["Against 15 barriers of small molecules on Ru, Rh, Ir and NiAl, derived from measurements (three are those of functionals that match molecular beams, one of them RPBE), the mean absolute error was 0.41 eV (46% of the mean size) in rev-vdW-DF2, 0.50 (55%) in r²SCAN+rVV10, 0.35 (39%) in optB88-vdW and 0.16 (18%) in RPBE. On average rev-vdW-DF2 put the 7 from the gas 0.56 eV (77%) too low, the 5 splittings on the surface 0.29 eV (31%) too low and the 3 recombinations 0.28 eV (22%) too high. In rev-vdW-DF2, 29 differences between them of over 0.2 eV (0.87 on average) were 58% off, and 86% had the right sign. So rev-vdW-DF2 missed our pass mark (0.2 eV and 25%, with differences under 50% off and 85% right in sign). RPBE met it. Trends between faces are barely tested. No measured case had a halogen, a precursor or a large ligand, or was on Mo or a silicide.", "In all 26 whole reactions that were checked against tabulated enthalpies (of metal halides, carbonyls and RuO₄), all four methods put the way from the gaseous precursor to the film too far uphill, by a mean 1.6 to 1.9 eV a molecule (47% to 57% of the mean size). Their spread doesn't show this error, and how it's shared among the steps is unknown.", "A random 162 steps were searched again on PET-MAD alone, about three times as hard and from another seed. In rev-vdW-DF2 its top was over 0.1 eV lower (about 14% of a typical barrier) in 24, and that much higher in 11. Only 10 of the lower ones were converged saddles that lead to the products, and those were at most 0.5 eV lower.", "As a test of the program alone, VASP made r²SCAN+rVV10 single points on the same structures for 1099 steps of smaller fragments without spin. Its barriers differed from our DFT code's by a mean 0.004 eV (0.6% of their mean size), and by at most 0.03."], "outcome": "The top is a saddle that was converged on DFT's forces, with a negative curvature along its mode. DFT relaxations from its two sides gave the structures before and after it. Those could stop at 0.05 eV/Å, so either may be a shelf and no true minimum.", "top_above_the_reactants_eV": {"rev-vdW-DF2": 0.2, "r²SCAN+rVV10": 0.12, "optB88-vdW": 0.24, "RPBE": 0.24, "range": "0.12 eV, 60% of their mean size (0.12 eV without RPBE)"}, "top_above_the_free_molecule_eV": {"rev-vdW-DF2": -1.33, "r²SCAN+rVV10": -1.55, "optB88-vdW": -1.41, "RPBE": 0.9, "range": "2.45 eV, 189% of their mean size (0.22 eV without RPBE)", "signs": "differ, but only by RPBE's"}, "reaction_energy_eV": {"rev-vdW-DF2": -0.05, "r²SCAN+rVV10": -0.05, "optB88-vdW": -0.02, "RPBE": -0.34, "range": "0.32 eV, 278% of their mean size (0.03 eV without RPBE)", "signs": "too near zero to tell"}, "rates": {"about": "By transition-state theory, at kT/h over the highest in free energy of the top and the two sides, with no tunnelling, diffusion or count of equivalent paths. Where two fragments meet, a constant is per site, and is to be multiplied by both coverages. The adsorbate's atoms vibrate harmonically on a rigid slab, with imaginary modes and those under 50 cm⁻¹ raised to that, which understates the entropy of what is loosely bound.", "°C": [200, 300, 400], "forward": {"rev-vdW-DF2_zero_point_change_to_the_top_eV": -0.03, "rev-vdW-DF2_prefactor_over_the_top_at_300_°C_per_s": "6.6e+12", "log10_rate_constant_per_s": {"rev-vdW-DF2": [11.0, 11.3, 11.6], "r²SCAN+rVV10": [11.8, 12.0, 12.1], "optB88-vdW": [10.5, 10.9, 11.2], "RPBE": [10.5, 10.9, 11.2], "range": [1.3, 1.1, 0.9], "range_without_RPBE": [1.3, 1.1, 0.9]}}, "backward": {"rev-vdW-DF2_zero_point_change_to_the_top_eV": 0.04, "rev-vdW-DF2_prefactor_over_the_top_at_300_°C_per_s": "7.9e+10", "log10_rate_constant_per_s": {"rev-vdW-DF2": [7.9, 8.4, 8.8], "r²SCAN+rVV10": [8.7, 9.1, 9.3], "optB88-vdW": [7.7, 8.2, 8.6], "RPBE": [4.3, 5.5, 6.2], "range": [4.4, 3.6, 3.1], "range_without_RPBE": [1.0, 0.9, 0.7]}}, "from_the_gas": {"about": "Of an ideal gas that is trapped at every collision, and then either leaves or takes this step, on 15 sites a nm².", "collisions_per_site_and_s_at_10_Pa": [5400.0, 4900.0, 4500.0], "log10_chance_per_collision": {"rev-vdW-DF2": [0.0, 0.0, 0.0], "r²SCAN+rVV10": [0.0, 0.0, 0.0], "optB88-vdW": [0.0, 0.0, 0.0], "RPBE": [-18.1, -16.3, -15.0], "range": [18.1, 16.3, 15.0], "range_without_RPBE": [0.0, 0.0, 0.0]}}}, "in_rev-vdW-DF2": {"apart": {"Al(CH3CH(CH2)CH3)2(Me-amd)*": "Al to 2 Al and 2 Ni; N to 1 Al (×2)", "Al(CH3CH(CH2)CH3)2*": "Al to 2 Al and 2 Ni", "Me-amd*": "N to 1 Al (×2)"}, "along_the_path": {"before": {"eV_against_the_top_on_the_structures_mesh": -0.05, "parting_Al1–N32_Å": 2.21, "bonded": "Al to 1 Al and 1 Ni; N to 1 Al; N to 1 Ni"}, "top": {"eV_against_the_top_on_the_structures_mesh": 0.0, "parting_Al1–N32_Å": 2.57, "bonded": "Al to 1 Al and 1 Ni; N to 1 Al; N to 1 Al and 1 Ni"}, "after": {"eV_against_the_top_on_the_structures_mesh": -0.01, "parting_Al1–N32_Å": 3.12, "bonded": "Al to 1 Ni; N to 1 Al; N to 1 Al and 1 Ni"}}, "at_the_top": {"bonds_to_the_slab_Å": {"Al1–Ni(s)": [2.4], "Al1–Al(s)": [3.17], "N32–Al(s)": [2.0], "N38–Ni(s)": [2.18], "N38–Al(s)": [2.21]}, "own_bonds_Å": {"Al1–C2": 2.01, "C2–C5": 1.54, "C5–C7": 1.53, "C5–C11": 1.53, "Al1–C15": 2.01, "C15–C18": 1.54, "C18–C20": 1.53, "C18–C24": 1.53, "C28–N32": 1.48, "N32–C33": 1.34, "C33–C34": 1.5, "C33–N38": 1.35, "N38–C39": 1.48}, "bader_charge_e": -0.34, "bader_charges_e": {"Al1": 2.04, "C2": -0.67, "C5": 0.09, "C7": 0.02, "C11": 0.02, "C15": -0.65, "C18": 0.07, "C20": 0.02, "C24": 0.02, "C28": 0.29, "N32": -1.4, "C33": 0.96, "C34": 0.01, "N38": -1.25, "C39": 0.29}, "work_function_eV": {"clean": 4.87, "with_it": 4.01}, "d_band_centre_of_the_bonded_atoms_when_clean_eV": -1.54, "largest_move_of_a_slab_atom_Å": 0.18, "wavenumbers_cm-1": "37i 34 39 44 54 61 66 74 87 100 104 121 128 141 159 164 187 212 213 227 238 239 250 259 273 277 301 324 337 338 370 373 380 410 412 440 522 554 564 596 613 628 657 797 798 808 892 897 923 929 932 938 940 989 995 998 1009 1034 1050 1076 1084 1093 1106 1127 1140 1146 1151 1153 1186 1188 1285 1295 1307 1311 1335 1341 1343 1356 1358 1360 1362 1376 1384 1397 1403 1417 1422 1424 1427 1433 1434 1437 1442 1444 1444 1449 1453 1456 1473 2772 2848 2865 2876 2890 2905 2913 2915 2917 2919 2925 2939 2945 2946 2963 2975 2978 2980 2983 2985 2987 2990 2993 2996 3011 3035 3085", "structure_Å": "Al1 0.00 0.00 2.23; C2 1.78 0.25 3.13; H3 2.18 1.12 2.56; H4 2.49 -0.57 2.91; C5 1.85 0.59 4.63; H6 1.10 1.39 4.84; C7 1.51 -0.60 5.53; H8 2.24 -1.41 5.38; H9 1.55 -0.32 6.59; H10 0.50 -0.99 5.32; C11 3.23 1.15 4.99; H12 4.01 0.40 4.80; H13 3.46 2.04 4.39; H14 3.29 1.44 6.06; C15 -1.62 0.37 3.36; H16 -2.43 -0.31 3.05; H17 -1.37 0.11 4.41; C18 -2.16 1.81 3.33; H19 -2.39 2.07 2.27; C20 -1.15 2.83 3.83; H21 -1.54 3.86 3.75; H22 -0.21 2.80 3.24; H23 -0.89 2.65 4.88; C24 -3.49 1.93 4.09; H25 -3.35 1.69 5.15; H26 -4.25 1.25 3.67; H27 -3.89 2.96 4.02; C28 1.00 -3.06 2.80; H29 0.93 -4.15 2.95; H30 1.15 -2.56 3.77; H31 1.89 -2.87 2.18; N32 -0.18 -2.55 2.08; C33 -1.39 -2.80 2.61; C34 -1.54 -3.20 4.05; H35 -0.59 -3.12 4.60; H36 -1.90 -4.24 4.12; H37 -2.28 -2.56 4.56; N38 -2.48 -2.74 1.81; C39 -3.77 -2.82 2.54; H40 -3.93 -1.93 3.17; H41 -3.84 -3.73 3.15; H42 -4.59 -2.86 1.81; Al(s) -0.03 -2.35 0.10; Ni(s) -0.08 0.17 -0.16; Al(s) -2.47 -4.07 0.06; Ni(s) -2.48 -1.58 -0.03"}}, "notes": ["Whatever has over nine atoms other than H is in a wider cell than the rest. Each energy is taken against its own cell's clean slab.", "In RPBE the reactant lies above the free molecule at this structure, so that method's rates here mean little.", "No barrier was sought between the gas and its adsorbed state."], "run_times": ["a search for a fragment's poses with the learned potential PET-MAD (154 atoms): 1,740 s on 16 vCPUs (AMD EPYC).", "a search for a step's saddles with the learned potential PET-MAD (154 atoms): 3,011 s on 16 vCPUs (AMD EPYC).", "rev-vdW-DF2 search for a saddle and its ends in our DFT code, with the learned potential PET-MAD choosing the steps, 2 runs (154 atoms): 231 to 3,244 s each on 16 vCPUs (AMD EPYC, Intel Xeon).", "rev-vdW-DF2 relaxation of a slab in our DFT code (112 atoms): 39 s on 16 vCPUs (AMD EPYC).", "rev-vdW-DF2 single point on a slab in our DFT code, with a search for lower electronic states, 3 runs (112 to 154 atoms): 30 to 699 s each on 16 vCPUs (AMD EPYC, Intel Xeon).", "r²SCAN+rVV10 single point on a slab in our DFT code, with a search for lower electronic states, 2 runs (112 to 154 atoms): 181 to 586 s each on 16 vCPUs (AMD EPYC, Intel Xeon).", "optB88-vdW single point on a slab in our DFT code, with a search for lower electronic states, 2 runs (112 to 154 atoms): 49 to 108 s each on 16 vCPUs (AMD EPYC).", "RPBE single point on a slab in our DFT code, with a search for lower electronic states, 2 runs (112 to 154 atoms): 39 to 73 s each on 16 vCPUs (AMD EPYC).", "searches for saddles and their ends with a learned potential, and not DFT (154 atoms): 35 s on one shared H100.", "rev-vdW-DF2 force constants of an adsorbate by finite differences in our DFT code, 7 runs (154 atoms): 824 to 2,210 s each on 16 vCPUs (AMD EPYC, Intel Xeon)."]}